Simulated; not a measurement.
{"material": "amorphous SiO₂/largely crystalline HfO₂ with an oxide layer of 75% Zr and 25% Gd", "family": "dipole layers between amorphous silica and largely crystalline hafnia", "design": {"dopant": "Gd", "codopant": "Zr", "share": 75}, "added_cations_1e14_per_cm2": {"Gd": 1.81, "Zr": 5.44}, "method": "Learned potentials made this structure. NEP89 quenched the two films, and PET-MAD relaxed them, and then, with every mass set to 25 u, melted the middle of the stack at 5000 K, held it at 3200 K for 4.5 ps, cooled it to 1400 K in 9 ps and then to 100 K, and relaxed it. r²SCAN in VASP at 420 eV (PAW, Γ point, dipole correction) then relaxed it for up to 12 steps, towards 0.12 eV/Å. Atoms tagged 0 stayed where the potentials put them, and those tagged 2 moved as one body. A threshold shift is the vacuum step of a blank, which is the same stack with a layer of HfO₂, less this stack's. The learned potential is poor for open 4f shells, so it melted Y in place of Gd, and only the DFT relaxation tells the two apart. There Gd is trivalent, with its 4f electrons held in the core, so their levels are left out of the gap. Our DFT code has no PAW file of Eu, Gd or Yb with 4f in the core, so VASP calculated these cells. The undoped ones are our DFT code's.", "check_against_measurements": "This method missed its check: for six elements, differences between mean shifts were 0.32 V off, where 0.25 was allowed and predicting no change gives 0.44. That supports a large change's direction, and not its size. The other quantities are unchecked. Measured with Gd alone, in other stacks: about −0.35 V from a cap of unknown dose, though +0.11 V without the gate's silicon overlayer (Caraveo-Frescas et al., Applied Physics Letters, 2012). No measured shift was compared for Zr.", "limits": "There is no silicon channel, gate metal or fixed charge, and the layer was put at the interface by hand. The potentials have no explicit long-range electrostatics. PET-MAD's energies favour large dipoles more than r²SCAN's do, so it probably exaggerates differences between layers. The slab's free faces can set its gap. The melt's height is fixed by an assumed volume for each oxide, which the added thickness mostly repeats.", "note": "This is one small glass. Its step scatters from glass to glass by 0.6 to 1.2 V, depending on the layer, so only the mean of many is a prediction. A state's shares are of its weight inside VASP's PAW spheres, and another division would give other shares.", "zero_of_the_shifts": "The blank only adds HfO₂ to HfO₂, which should shift nothing, yet its vacuum step lies 0.26 ± 0.05 V from that of the stack with no layer, for an unknown cause. So the zero of these shifts is unsure by about that much, and those from the blank were mostly more negative than the measured ones. This layer's mean shift is negative from the blank and positive from the stack with no layer, so the calculation doesn't show which way it moves a threshold.", "threshold_shift_of_all_cells_V": {"mean": -0.094, "standard_error": 0.072, "cells": 128, "mean_from_the_stack_with_no_layer": 0.171}, "r2SCAN": {"vacuum_step_hafnia_less_silica_eV": -0.2, "slab_gap_eV": 4.063, "highest_filled_state_shares": {"O": 0.94, "Si": 0.0, "Hf": 0.06, "Zr": 0.0, "Gd": 0.0}, "lowest_empty_state_shares": {"O": 0.13, "Si": 0.01, "Hf": 0.11, "Zr": 0.7, "Gd": 0.05}, "threshold_shift_V": -0.347, "largest_force_left_eV_per_angstrom": 0.161, "dopants": {"Gd": {"effective_coordination_number": 5.99, "oxygen_bond_angstrom": 2.334, "share_of_its_oxygens_on_Si": 0.23, "share_of_its_oxygens_on_Hf": 0.69}, "Zr": {"effective_coordination_number": 5.28, "oxygen_bond_angstrom": 2.085, "share_of_its_oxygens_on_Si": 0.39, "share_of_its_oxygens_on_Hf": 0.61}}, "Si_O_Si_bridges": 42, "oxygens_on_one_Si": 12, "O_O_bonds": 0}, "structure_from_the_learned_potentials": {"cell_angstrom": [10.5, 10.5, 29.0], "elements": "O O Si Si O O O O O Si O O O Si Si Si O O Si O Si O O Si O Si O Si O O O O O O O Si Si O Si O Si Si Si O O O Si Si O Si O O O O Si O O Si O O O O O O Si O O O O O Si O Hf O O O O Hf Hf Hf O O O O O Hf O Hf O Hf O O O O Hf Hf O O Hf O O O Hf Hf Hf O O O O Hf O O Hf O O Hf Hf O O O O O O O O Hf O Hf O O O O Hf O O O Hf Hf O Hf O O Hf O Zr O Zr O O Zr O O O Gd O O O O Zr O Gd O O O O Zr Zr", "tags": "01011100010100111110101100111011011000000010000101000001101110110101001122121222111121212111222212121112122211222112112212211112111212212221121211111111111111111111111", "positions_angstrom": [[4.548, 9.423, 6.183], [9.875, 3.532, 9.199], [1.286, 8.733, 8.792], [0.397, 2.367, 9.689], [2.998, 1.71, 13.729], [3.935, 10.383, 9.659], [8.358, 1.677, 8.354], [8.595, 7.397, 7.647], [8.01, 4.345, 7.459], [3.886, 6.446, 10.12], [7.079, 8.586, 5.694], [10.114, 1.26, 10.537], [4.397, 6.359, 8.57], [4.321, 5.8, 7.074], [3.114, 9.474, 10.701], [0.93, 7.519, 15.212], [8.65, 8.398, 10.098], [8.468, 4.336, 11.98], [9.35, 5.557, 11.438], [0.946, 1.65, 8.336], [9.329, 7.27, 9.095], [2.76, 8.645, 8.105], [5.977, 1.435, 9.595], [3.943, 1.222, 12.508], [8.089, 6.135, 5.468], [7.242, 4.876, 6.114], [7.236, 8.75, 12.672], [4.347, 1.442, 9.589], [3.151, 10.233, 12.169], [6.336, 0.711, 5.212], [3.698, 7.971, 10.668], [2.512, 5.592, 10.132], [6.229, 2.314, 7.251], [4.491, 5.833, 14.04], [2.848, 4.481, 12.45], [0.662, 1.818, 6.725], [0.393, 9.435, 6.118], [3.767, 2.085, 8.185], [6.037, 2.273, 5.653], [2.039, 2.406, 6.149], [8.977, 3.139, 7.923], [6.831, 1.205, 8.252], [9.573, 0.826, 11.988], [0.237, 0.528, 5.819], [6.647, 10.227, 7.631], [4.456, 2.57, 5.512], [3.451, 2.866, 6.768], [8.579, 8.446, 11.75], [1.895, 8.942, 5.676], [1.805, 4.593, 11.201], [9.952, 2.892, 6.64], [6.951, 3.549, 5.142], [3.434, 4.455, 7.05], [9.718, 8.455, 5.524], [8.378, 7.651, 6.06], [5.448, 0.965, 12.992], [1.535, 3.139, 10.531], [3.227, 8.516, 6.531], [9.539, 9.696, 12.101], [0.416, 5.233, 11.68], [0.149, 6.177, 14.761], [3.613, 6.975, 6.203], [3.92, 2.018, 11.06], [4.834, 5.802, 11.296], [6.135, 9.835, 6.133], [9.017, 5.89, 9.877], [0.512, 7.299, 8.969], [9.024, 6.956, 12.254], [0.296, 9.447, 7.731], [5.799, 5.492, 6.508], [4.394, 4.957, 12.646], [1.551, 9.423, 10.228], [1.491, 0.148, 22.328], [5.326, 8.902, 21.849], [9.469, 3.528, 19.237], [0.123, 0.151, 23.801], [2.468, 7.2, 15.728], [9.328, 1.897, 23.429], [1.49, 7.148, 22.327], [9.328, 8.896, 23.431], [4.292, 7.067, 19.977], [9.826, 9.075, 18.676], [2.436, 0.159, 20.203], [6.87, 5.38, 18.173], [5.371, 7.151, 23.807], [5.706, 7.112, 18.48], [8.183, 0.147, 23.857], [3.086, 5.396, 19.838], [2.603, 1.898, 22.045], [8.32, 5.264, 19.592], [1.709, 3.734, 20.179], [5.846, 9.342, 14.965], [0.124, 7.15, 23.802], [8.183, 3.648, 23.856], [4.075, 8.896, 23.432], [6.74, 7.148, 22.333], [3.029, 10.361, 15.698], [0.076, 5.403, 21.844], [0.435, 7.318, 18.622], [7.851, 1.898, 22.045], [9.619, 5.771, 17.834], [4.651, 9.008, 18.354], [5.452, 3.588, 18.194], [1.491, 3.648, 22.328], [3.187, 8.812, 19.826], [8.182, 7.147, 23.858], [5.371, 0.15, 23.806], [7.852, 5.399, 22.044], [9.455, 6.961, 20.025], [2.88, 2.074, 19.67], [7.854, 8.897, 22.045], [5.372, 3.65, 23.808], [4.075, 5.397, 23.434], [4.756, 3.692, 16.24], [8.675, 10.237, 15.195], [4.076, 1.896, 23.434], [3.632, 8.766, 16.618], [6.955, 7.115, 20.199], [0.076, 8.902, 21.845], [5.325, 5.402, 21.85], [1.764, 7.295, 20.253], [0.123, 3.649, 23.8], [2.93, 3.648, 23.856], [1.638, 5.618, 18.403], [6.962, 2.38, 17.885], [8.104, 1.932, 19.358], [7.068, 3.624, 20.174], [6.74, 0.147, 22.334], [1.602, 2.202, 18.098], [4.183, 1.886, 18.139], [1.014, 8.762, 14.205], [2.931, 0.147, 23.856], [3.687, 5.383, 16.023], [0.076, 1.902, 21.843], [2.604, 8.898, 22.041], [7.545, 0.134, 20.187], [9.327, 5.398, 23.43], [6.739, 3.648, 22.333], [5.324, 1.903, 21.85], [9.258, 1.661, 15.945], [4.212, 3.707, 19.866], [2.93, 7.147, 23.855], [8.295, 8.727, 19.921], [2.603, 5.398, 22.043], [0.594, 3.934, 17.952], [7.579, 2.026, 14.8], [8.792, 9.076, 16.829], [5.452, 3.758, 12.809], [4.245, 5.491, 18.043], [9.047, 5.582, 15.778], [9.72, 3.617, 16.341], [5.03, 7.172, 16.375], [7.324, 8.508, 18.128], [2.993, 2.108, 16.256], [2.109, 4.188, 16.265], [8.976, 0.821, 17.684], [0.714, 1.219, 15.622], [8.068, 7.4, 15.783], [1.513, 0.216, 14.112], [0.079, 7.988, 16.558], [6.334, 7.273, 14.476], [7.579, 4.975, 14.552], [8.104, 1.406, 12.36], [2.193, 8.543, 18.091], [0.183, 1.263, 13.058], [6.971, 0.029, 13.889], [7.316, 3.34, 13.254]]}, "structure_after_r2SCAN": {"cell_angstrom": [10.5, 10.5, 29.0], "elements": "O O Si Si O O O O O Si O O O Si Si Si O O Si O Si O O Si O Si O Si O O O O O O O Si Si O Si O Si Si Si O O O Si Si O Si O O O O Si O O Si O O O O O O Si O O O O O Si O Hf O O O O Hf Hf Hf O O O O O Hf O Hf O Hf O O O O Hf Hf O O Hf O O O Hf Hf Hf O O O O Hf O O Hf O O Hf Hf O O O O O O O O Hf O Hf O O O O Hf O O O Hf Hf O Hf O O Hf O Zr O Zr O O Zr O O O Gd O O O O Zr O Gd O O O O Zr Zr", "tags": "01011100010100111110101100111011011000000010000101000001101110110101001122121222111121212111222212121112122211222112112212211112111212212221121211111111111111111111111", "positions_angstrom": [[4.548, 9.423, 6.183], [9.874, 3.497, 9.214], [1.286, 8.733, 8.792], [0.454, 2.384, 9.702], [3.0, 1.706, 13.59], [3.974, 10.37, 9.594], [8.358, 1.677, 8.354], [8.595, 7.397, 7.647], [8.01, 4.345, 7.459], [3.94, 6.455, 10.112], [7.079, 8.586, 5.694], [10.335, 1.28, 10.675], [4.397, 6.359, 8.57], [4.321, 5.8, 7.074], [3.184, 9.452, 10.652], [1.33, 7.316, 14.897], [8.693, 8.377, 10.076], [8.535, 4.209, 11.833], [9.384, 5.483, 11.377], [0.946, 1.65, 8.336], [9.345, 7.249, 9.076], [2.76, 8.645, 8.105], [5.994, 1.44, 9.596], [4.014, 1.209, 12.446], [8.089, 6.135, 5.468], [7.242, 4.876, 6.114], [7.341, 8.753, 12.587], [4.367, 1.432, 9.558], [3.258, 10.207, 12.107], [6.336, 0.711, 5.212], [3.812, 7.976, 10.662], [2.528, 5.68, 10.147], [6.229, 2.314, 7.251], [4.789, 5.672, 13.882], [2.96, 4.467, 12.374], [0.662, 1.818, 6.725], [0.393, 9.435, 6.118], [3.767, 2.085, 8.185], [6.037, 2.273, 5.653], [2.039, 2.406, 6.149], [8.977, 3.139, 7.923], [6.831, 1.205, 8.252], [9.645, 0.758, 12.037], [0.237, 0.528, 5.819], [6.647, 10.227, 7.631], [4.456, 2.57, 5.512], [3.451, 2.866, 6.768], [8.685, 8.415, 11.715], [1.895, 8.942, 5.676], [1.867, 4.619, 11.175], [9.952, 2.892, 6.64], [6.951, 3.549, 5.142], [3.434, 4.455, 7.05], [9.718, 8.455, 5.524], [8.378, 7.651, 6.06], [5.491, 0.94, 13.0], [1.63, 3.198, 10.438], [3.227, 8.516, 6.531], [9.716, 9.618, 12.047], [0.454, 5.209, 11.648], [0.52, 5.958, 14.52], [3.613, 6.975, 6.203], [3.935, 2.003, 11.013], [4.945, 5.75, 11.184], [6.135, 9.835, 6.133], [9.038, 5.859, 9.829], [0.512, 7.299, 8.969], [9.006, 6.876, 12.216], [0.296, 9.447, 7.731], [5.799, 5.492, 6.508], [4.541, 4.851, 12.503], [1.606, 9.395, 10.226], [1.936, -0.023, 21.935], [5.771, 8.731, 21.456], [9.889, 3.346, 18.883], [0.567, -0.02, 23.408], [2.892, 7.045, 15.367], [9.773, 1.726, 23.036], [1.935, 6.977, 21.934], [9.773, 8.725, 23.038], [4.743, 6.916, 19.621], [10.31, 8.923, 18.366], [2.897, -0.016, 19.832], [7.383, 5.245, 17.79], [5.816, 6.98, 23.414], [6.17, 6.956, 18.153], [8.628, -0.024, 23.464], [3.55, 5.238, 19.502], [3.048, 1.727, 21.652], [8.772, 5.098, 19.245], [2.142, 3.592, 19.798], [5.905, 9.169, 14.898], [0.568, 6.979, 23.409], [8.627, 3.477, 23.462], [4.52, 8.725, 23.039], [7.184, 6.977, 21.94], [3.319, 10.148, 15.314], [0.52, 5.232, 21.451], [0.92, 7.162, 18.263], [8.296, 1.727, 21.652], [10.13, 5.574, 17.509], [5.117, 8.838, 17.971], [5.901, 3.405, 17.904], [1.935, 3.477, 21.935], [3.646, 8.646, 19.426], [8.627, 6.976, 23.465], [5.816, -0.022, 23.413], [8.296, 5.228, 21.651], [9.913, 6.789, 19.644], [3.335, 1.903, 19.349], [8.298, 8.726, 21.652], [5.816, 3.478, 23.414], [4.52, 5.226, 23.04], [5.139, 3.535, 15.945], [8.816, 10.07, 14.94], [4.521, 1.725, 23.041], [4.158, 8.612, 16.193], [7.419, 6.94, 19.837], [0.521, 8.731, 21.452], [5.77, 5.231, 21.457], [2.221, 7.117, 19.881], [0.567, 3.478, 23.407], [3.375, 3.478, 23.462], [2.158, 5.473, 18.004], [7.417, 2.242, 17.502], [8.549, 1.752, 18.972], [7.478, 3.462, 19.779], [7.185, -0.024, 21.941], [2.069, 2.022, 17.794], [4.68, 1.693, 17.863], [1.318, 8.536, 13.847], [3.376, -0.024, 23.463], [4.038, 5.205, 15.837], [0.52, 1.732, 21.45], [3.049, 8.727, 21.648], [8.001, -0.041, 19.821], [9.772, 5.226, 23.037], [7.184, 3.477, 21.94], [5.769, 1.732, 21.456], [9.575, 1.494, 15.586], [4.639, 3.531, 19.561], [3.375, 6.976, 23.462], [8.777, 8.555, 19.579], [3.048, 5.227, 21.65], [1.062, 3.764, 17.644], [7.722, 1.876, 14.646], [9.25, 8.934, 16.536], [5.556, 3.606, 12.56], [4.757, 5.28, 17.78], [9.41, 5.37, 15.544], [10.103, 3.398, 16.023], [5.448, 6.925, 16.108], [7.795, 8.349, 17.804], [3.428, 1.904, 15.983], [2.481, 3.964, 15.95], [9.356, 0.636, 17.345], [0.99, 0.812, 15.605], [8.495, 7.222, 15.5], [1.696, 0.021, 13.988], [0.525, 7.837, 16.243], [6.723, 7.047, 14.228], [7.817, 4.806, 14.377], [8.113, 1.248, 12.21], [2.668, 8.352, 17.721], [0.014, 1.207, 13.333], [7.027, -0.045, 13.866], [7.401, 3.194, 13.13]]}, "run_times": ["melt and quench of 2 cells with the learned potential PET-MAD, 64 runs (167 atoms): 2,199 to 8,080 s each on 4 vCPUs (AMD EPYC, Intel Xeon).", "r²SCAN relaxation in VASP, 128 runs (167 atoms): 835 to 5,429 s each on 16 vCPUs (AMD EPYC, Intel Xeon).", "HSE06 single point in VASP, 4 runs (167 atoms): 1,705 to 3,071 s each on 16 vCPUs (AMD EPYC, Intel Xeon)."]}